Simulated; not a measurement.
{"formula": "Sr4GaP", "space_group": "Cmmm", "property": "orbital make-up of the electronic states", "method": {"name": "r²SCAN, with Löwdin's projections of the states", "program": "our DFT code", "known_error": "In our tests on 61 crystals, our DFT code and VASP agreed within 0.05 eV on a centre and 1 point on a share nine times in ten, but another choice of orbitals often changes a share by 10 to 60% of itself, and typically moves a centre by 0.1 eV, or by 0.3 for an early metal's d and 0.7 for a metal's p."}, "notes": ["Our DFT code projects the states on free atoms' orbitals, made orthogonal by Löwdin's method, and our own script averages over energy, so counts and shares are approximate."], "caution": "The crystal's structure or ground state is in some doubt; see the notes after the results.", "values": {"filled_shells": null, "shares_at_the_fermi_level_percent": null}, "structure": {"cell": {"a": 10.51, "b": 10.526, "c": 4.579}, "sites": [["Sr", "4g", 0.2886, 0, 0], ["Sr", "4j", 0, 0.1931, 0.5], ["Ga", "2c", 0.5, 0, 0.5], ["P", "2a", 0, 0, 0]], "relaxed_in": "r²SCAN", "starting_structure": "a calculated one from the Open Quantum Materials Database"}, "ground_state": {"method": "r²SCAN", "program": "our DFT code", "energy_above_hull_meV_per_atom": 78, "magnetic_order": "ferromagnetic", "kind_of_order_is_decided_in_this_method": false}, "notes_on_the_results": {"notes": ["A run for this analysis departs from the ground state's: a moment differs by 0.33 μB. So one of the two isn't converged, or they are in different states. For that reason its figures, which follow, don't count as the crystal's values. Filled states per atom, of the shells that this analysis covers, with their centre, and in brackets their mean energies around the 10% and the 90% mark: Ga 4s, 1.7 electrons at −5.80 eV (−6.07 to −3.65); Ga 4p, 3.4 electrons at −0.91 eV (−1.83 to −0.38); P 3p, 5.0 electrons at −2.34 eV (−2.80 to −1.27). Energies are from the Fermi level, and states are counted down to −17 eV. A shell may have gaps between its marks, and a little weight in a distant band can pull either one far out.", "A run for this analysis departs from the ground state's: a moment differs by 0.33 μB. So one of the two isn't converged, or they are in different states. For that reason its figures, which follow, don't count as the crystal's values. States at the Fermi level, per eV and per atom of each element: Sr 4d 0.294, Ga 4s 0.018, Ga 4p 0.381 and P 3p 0.055. So the states there are 55% Sr 4d, 1% Ga 4s, 18% Ga 4p, 3% P 3p and 23% in other orbitals. The d shell of Sr is wide enough to take in part of its neighbours' states, so its share can be too high. All the states, of both spins, per eV and atom: 0.353 at the Fermi level. Below it they average 0.316 over 0.3 eV and 0.612 over 1.5 eV, and above it 0.629 and 0.890. Within 1.5 eV of the Fermi level, and averaged over about 0.1 eV, that density is highest (1.21) at +1.05 eV, and stays above half of that from +0.12 to +1.28 eV. It is lowest (0.29) at −0.15 eV.", "The remaining notes are on the crystal's structure and ground state.", "The crystal's relaxation began in space group Imma with 12 atoms in the primitive cell, and ended within 0.03 Å of the higher symmetry of space group Cmmm.", "The magnetic order is undecided, since no order with opposed spins was tried. DFT often gives a metal weak moments that the real one lacks, so this one's may not be real."]}, "run_times": {"this_property": ["Our DFT code, r²SCAN single point with density of states, 8 runs (12 atoms, 10×10×10 k-mesh for the density of states, spin-polarised): from 2.1 min (5×5×5 k-mesh) to 4.8 min (8×8×8 k-mesh) on 16 vCPUs (AMD EPYC), summing to 27 min.", "Of these, the runs added for the analysis of the shells (methods run: r²SCAN) used 3.7 vCPU-hours.", "Of these, the runs added for the analysis of the Fermi level (methods run: r²SCAN) used 3.5 vCPU-hours.", "A calculation may also rest on runs that weren't added for it."]}}